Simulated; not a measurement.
{"subject": "Segregation of C as an interstitial to the coincidence interface of NiAl(110) with Ru(0001)", "series": ["Guests as interstitials at the coincidence interface of NiAl(110) with Ru(0001), in which the guest changes", "C as an interstitial at the interfaces of NiAl (CsCl type), in which the other material or the faces that meet changes"], "method": "Plane-wave PAW r²SCAN, at a cutoff of 480 eV, with no spin–orbit coupling, zero-point energy or entropy. The periodic cell has 172 sites and one guest for every 0.93 nm² of the interface, 8.1 Å from its images. Its size is fixed, and its second interface, whose atoms are held, is 14.3 Å away across the NiAl. The learned potential PET-MAD proposed forms at the interface from 66 starts. r²SCAN relaxed 6 of those forms, mostly the likeliest to be lowest. The perfect crystal, in a cell of 128 sites, was searched likewise. Throughout, the perfect crystal included, the guest is an added atom. It may prefer another sort of site, which isn't compared here. A guest beside a vacancy wasn't tried, and a large one may lie lower there. Nor was it tried on the sites of the Ru or inside that, where it may lie lower. Relaxations ran to 0.015 eV/Å, looser than the program's default, on 4 k-points with a Gaussian smearing of 0.25 eV. Each energy is a single point on 25 k-points, at a smearing of 0.15 eV, with a search for lower electronic states, extrapolated to no smearing. In those the program solves a few k-points and interpolates to the rest, which isn't its default, and the search's trials take a coarser mesh. The other cells' meshes are about as dense. The other methods are such single points on r²SCAN's lowest structures, scaled to their own volume of NiAl: PBEsol (390 eV, lengths × 0.9993) and RPBE (390 eV, lengths × 1.0186). Neighbours are an element's atoms up to 1.25 times as far as its nearest. A segregation energy is a form's energy less that of the guest's lowest form in the perfect crystal, so a negative one means that the interface binds it. Whether the guest would dissolve or precipitate isn't tested.", "known_errors": "In our tests on 6 cases at interfaces, twice the area moved the lowest segregation energy by 0.04 eV on average (8% of the mean size, and at most 0.11 eV), and the change in the work of separation by 0.07 eV on average (8% of the mean size, and at most 0.18 eV). Harder searches on other potentials found a form over 0.05 eV lower, in the bulk or at the interface, in none of 20 random cases, and on the faces in 4 of 20. None of those tests had a compound wire or SiO2. An added guest in a conducting compound has many forms. ", "lab_check": "Too few measurements could be compared to pass or fail our segregation energies at interfaces. Against the only one, a loosely measured enthalpy at Al's interface with Al₂O₃, r²SCAN bound the guest too weakly, by 57% of the measured size.", "clean_interface": {"method": "r²SCAN", "surface_cells_of_wire_and_partner": [8, 15], "angle_between_their_shortest_lattice_vectors_deg": 30.0, "wire_strain_percent": 0, "partner_principal_strains_percent": [-0.2, -2.2], "wire_thickness_A": 14.3, "partner_thickness_A": 8.7, "wire_atoms_in_a_full_layer": 16, "wire_atoms_added_at_the_interface": 0, "wires_outer_layers": [{"atoms": 16, "spacing_from_the_partners_first_layer_A": 2.24}], "pairs_across_the_interface": {"Al-Ru": {"shortest_A": 2.43, "within_3.2_A": {"pairs_per_nm2": 25.9, "mean_A": 2.75}}, "Ni-Ru": {"shortest_A": 2.44, "within_3.24_A": {"pairs_per_nm2": 24.8, "mean_A": 2.77}}}, "work_of_separation_J_m2": 3.7, "work_of_parting_one_layer_within_the_wire_J_m2": 3.58, "found_by": "learned potentials' searches over translations and the number of the wire's formula units, with the lowest forms relaxed in r²SCAN. The orientation and termination were chosen, and the interface was kept sharp."}, "in_the_perfect_crystal": [{"form": "interstitial", "r²SCAN": {"nearest_site_of_the_clean_cell_A": 1.43, "guest_to_neighbours_A": {"Al": [1.85, 1.86], "Ni": [1.95, 1.95, 1.95, 1.95]}, "guest_Voronoi_volume_A3": 7.1, "largest_move_of_the_host_A": 0.42, "guest_Bader_charge_e": -1.99}}, {"form": "interstitial", "r²SCAN": {"nearest_site_of_the_clean_cell_A": 1.43, "guest_to_neighbours_A": {"Ni": [1.8, 1.8], "Al": [2.04, 2.04, 2.04, 2.04]}, "guest_Voronoi_volume_A3": 7.5, "largest_move_of_the_host_A": 0.37, "guest_Bader_charge_e": -2.45, "above_the_lowest_eV": 0.06}}], "at_the_interface": [{"form": "interstitial, on the plane", "such_places_per_nm2": 1.08, "r²SCAN": {"nearest_site_of_the_clean_cell_A": 1.65, "guest_to_neighbours_A": {"Ni": [1.89, 1.94], "Ru": [1.93, 2.04, 2.04], "Al": [2.34, 2.34]}, "guest_Voronoi_volume_A3": 8.0, "largest_move_of_the_host_A": 0.24, "guest_Bader_charge_e": -1.14, "segregation_energy_eV": -2.37}}, {"form": "interstitial, on the plane", "such_places_per_nm2": 1.08, "r²SCAN": {"nearest_site_of_the_clean_cell_A": 1.54, "guest_to_neighbours_A": {"Ni": [1.86, 1.92], "Ru": [1.96, 1.97, 1.97], "Al": [2.48, 2.49]}, "guest_Voronoi_volume_A3": 8.2, "largest_move_of_the_host_A": 0.33, "guest_Bader_charge_e": -1.0, "segregation_energy_eV": -2.31}}, {"form": "interstitial, on the plane", "such_places_per_nm2": 2.16, "r²SCAN": {"nearest_site_of_the_clean_cell_A": 1.73, "guest_to_neighbours_A": {"Ni": [1.86], "Ru": [1.93, 1.98, 2.0], "Al": [2.09, 2.17]}, "guest_Voronoi_volume_A3": 8.2, "largest_move_of_the_host_A": 0.24, "guest_Bader_charge_e": -1.33, "segregation_energy_eV": -2.21}}, {"form": "interstitial, 0.2 Å from the plane", "such_places_per_nm2": 1.08, "r²SCAN": {"nearest_site_of_the_clean_cell_A": 1.49, "guest_to_neighbours_A": {"Ni": [1.85, 2.01], "Ru": [1.92, 2.12, 2.12], "Al": [2.25, 2.25]}, "guest_Voronoi_volume_A3": 8.1, "largest_move_of_the_host_A": 0.38, "guest_Bader_charge_e": -1.28, "segregation_energy_eV": -2.09}}, {"form": "interstitial, on the plane", "such_places_per_nm2": 2.16, "r²SCAN": {"nearest_site_of_the_clean_cell_A": 1.68, "guest_to_neighbours_A": {"Ni": [1.87], "Ru": [1.89, 2.0, 2.01], "Al": [2.0, 2.41]}, "guest_Voronoi_volume_A3": 8.3, "largest_move_of_the_host_A": 0.34, "guest_Bader_charge_e": -1.28, "segregation_energy_eV": -2.06}}, {"form": "interstitial, 0.2 Å from the plane", "such_places_per_nm2": 1.08, "r²SCAN": {"nearest_site_of_the_clean_cell_A": 1.59, "guest_to_neighbours_A": {"Ni": [1.88, 1.89], "Ru": [1.97, 2.09, 2.09], "Al": [2.3, 2.3]}, "guest_Voronoi_volume_A3": 8.1, "largest_move_of_the_host_A": 0.31, "guest_Bader_charge_e": -1.21, "segregation_energy_eV": -2.05}}], "lowest_form": {"segregation_energy_eV": {"r²SCAN": -2.37, "PBEsol": -2.41, "RPBE": -2.21}, "agreement": "The methods agree on the sign. In r²SCAN, PBEsol and RPBE the interface binds the guest. They span 0.20 eV, or 8% of the largest."}, "cohesion": {"method": "The cell is parted between its two materials by 13 Å of vacuum, with a dipole correction, and relaxed. The change in the work of separation is the guest's energy on the faces less that in its lowest form at the interface (Rice and Wang's measure), so a positive one strengthens it and a negative one embrittles it. This is ideal brittle parting, with no plasticity, and it matters only as far as the guest gathers there. r²SCAN relaxed 4 of the potential's forms on the faces. The two materials stay joined at the cell's second interface.", "lab_check": "This sort missed its lab check, of the sign of a guest's effect on adhesion. With the guest in the lowest form that counted on either face, r²SCAN (in some cases r²SCAN+rVV10) had the right sign in 12 of 13 cases where it lowers a measured adhesion, and in 6 of 11 where it raises one (3 of 11 before we found values on oxides' faces unsound, and stopped counting them). With the guest kept on the wire's face those were 9 of 13 and 9 of 11. Most of the measurements are loose, and a bare face can be far more reactive than a real one.", "doubts": ["Some of these results are doubtful; see the notes after them."], "with_the_guest_on_the_face_of_the_wire": {"form": "added, 0.3 Å beyond the outermost plane of the face of NiAl", "r²SCAN": {"guest_to_neighbours_A": {"Ni": [1.8, 1.8], "Al": [2.06, 2.06, 2.33]}, "largest_move_of_the_host_A": 0.34, "guest_Bader_charge_e": -1.93, "change_in_work_function_eV": -0.04, "segregation_energy_eV": -2.13}, "change_in_work_of_separation_eV_per_guest": {"r²SCAN": 0.24, "PBEsol": 0.45, "RPBE": 0.37}, "at_this_coverage": {"r²SCAN": {"J_m2": 0.04, "percent_of_the_clean_work": 1.1}}, "agreement": "The methods agree on the sign. In r²SCAN, PBEsol and RPBE it raises the work of this parting, which isn't the easiest. They span 0.21 eV, or 47% of the largest."}, "with_the_guest_on_the_face_of_the_other_material": {"form": "added, 1.1 Å beyond the outermost plane of the face of Ru", "r²SCAN": {"guest_to_neighbours_A": {"Ru": [1.91, 1.91, 1.92]}, "largest_move_of_the_host_A": 0.12, "guest_Bader_charge_e": -0.66, "change_in_work_function_eV": 0.15, "segregation_energy_eV": -2.98}, "change_in_work_of_separation_eV_per_guest": {"r²SCAN": -0.62, "PBEsol": -0.42, "RPBE": -0.59}, "at_this_coverage": {"r²SCAN": {"J_m2": -0.11, "percent_of_the_clean_work": -2.9}}, "agreement": "The methods agree on the sign. In r²SCAN, PBEsol and RPBE it lowers the work of separation of the interface. They span 0.20 eV, or 32% of the largest."}, "notes_on_the_results": {"doubts": ["The clean NiAl parts more easily within itself, so this isn't where the joint would break, and its own atoms may also gain by staying on the other face."]}}, "structure": {"about": "The lowest form at the interface, relaxed in r²SCAN, in Å, from the guest outwards. The interface is normal to z.", "cell": [[0.0, 8.099, 0.0], [-11.454, -4.05, 0.0], [-1.27, 0.0, 22.998]], "atoms": "C 0.00 0.00 0.00; Ni -1.50 0.00 -1.14; Ru 1.46 0.00 1.27; Ni 1.46 0.00 -1.27; Ru -0.97 1.36 1.16; Ru -0.97 -1.37 1.16; Al -0.03 2.10 -1.04; Al -0.03 -2.10 -1.04; Al -0.04 0.00 -3.15; Ru 1.38 2.73 1.22; Ru 1.38 -2.73 1.22; Ru -0.19 0.00 3.35; Ru -3.23 0.00 1.17; Al -2.91 1.89 -1.04; Al -2.91 -1.89 -1.03; Al 2.81 -2.14 -0.99; Al 2.82 2.14 -0.99; Ni 1.41 2.04 -3.05; Ni 1.41 -2.05 -3.05; Ni -1.48 2.01 -3.07; Ni -1.48 -2.01 -3.07; Ru 3.69 1.34 1.22; Ru 3.69 -1.34 1.22; Ru 2.12 1.36 3.34; Ru 2.12 -1.36 3.34; Ni 4.07 0.00 -1.04; Al 2.86 0.00 -3.16; Ru -0.19 2.68 3.31; Ru -0.19 -2.69 3.31; Al -2.95 0.00 -3.10; Ru -0.86 -4.05 1.19; Ru -2.49 1.35 3.32; Ru -2.49 -1.35 3.32; Ni 1.35 4.05 -1.05; Ru -3.25 2.78 1.23; Ru -3.25 -2.78 1.23; Ni -1.60 -4.05 -1.15; Ni -4.49 0.00 -1.06; Al -0.06 -4.05 -3.07; Ni 1.40 0.00 -5.14; Ni -1.48 0.00 -5.12; Al -0.03 2.03 -5.10; Al -0.03 -2.03 -5.10; Ru 4.39 0.00 3.36; Ru 3.60 4.05 1.20; Ni 4.27 2.01 -3.04; Ni 4.28 -2.02 -3.04; Ru 1.32 0.00 5.48; Ru 2.09 4.05 3.35; Ni -4.35 -2.04 -3.05; Ni -4.35 2.04 -3.05; Ru -0.96 1.35 5.46; Ru -0.96 -1.36 5.45; Ru -5.49 -1.29 1.22; Ru -5.49 1.28 1.22; Ru -2.45 -4.05 3.33; Al 2.86 4.05 -3.03; Ru -4.75 0.00 3.37; Ni -4.11 -4.05 -1.04; Al -2.92 -4.05 -3.14; Al 5.67 1.82 -1.01; Al 5.68 -1.82 -1.01; Ru 4.40 2.71 3.30; Ni 4.49 4.05 -1.09; Al 2.84 2.03 -5.10; Al 2.84 -2.03 -5.10; Al -2.91 2.02 -5.11; Al -2.91 -2.03 -5.11; Ru 1.35 2.69 5.46; Ru 1.35 -2.70 5.46; Ru -3.22 0.00 5.45; Ru -4.78 -2.71 3.30; Al 5.69 0.00 -3.05; Ni 1.41 4.05 -5.06; Ni 4.28 0.00 -5.12; Ni -1.46 -4.05 -5.11; Ru 3.65 1.35 5.46; Ru 3.65 -1.36 5.46; Ni -4.33 0.00 -5.14; Ru -0.94 -4.06 5.46; Ru -3.24 2.71 5.45; Ru -3.24 -2.72 5.45; Ru -5.55 -4.05 1.11; Al -0.04 0.00 -7.14; Ni 1.40 -2.02 -7.13; Ni 1.40 2.02 -7.13; Ni -1.46 2.03 -7.13; Ni -1.46 -2.03 -7.13; Ru -0.26 -0.01 7.57; Al 5.71 4.05 -3.14; Ru 3.61 4.05 5.42; Al 2.84 0.00 -7.13; Ru 4.40 5.39 3.31; Al -2.89 0.00 -7.14; Ni 4.26 4.05 -5.11; Ni -4.35 -4.05 -5.11; Ru -5.53 1.34 5.46; Ru -5.53 -1.35 5.46; Al 5.69 2.02 -5.10; Al 5.69 -2.03 -5.10; Ru -4.78 -5.40 3.30; Ru 2.12 1.28 7.54; Ru 2.12 -1.29 7.54; Ru -0.18 2.71 7.55; Ru -0.18 -2.72 7.55; Ru -2.52 1.35 7.55; Ru -2.52 -1.36 7.55; Al -0.02 -4.05 -7.12; Ni 4.26 2.02 -7.13; Ni 4.26 -2.03 -7.13; Ni -4.33 2.02 -7.13; Ni -4.33 -2.03 -7.13; Al 2.83 4.05 -7.12; Al -2.90 -4.05 -7.13; Ru -5.53 -4.05 5.40; Ru 4.39 -0.01 7.67; Ru 2.02 4.04 7.62; Ru -2.48 -4.05 7.55; Ru -4.73 -0.01 7.59; Al 5.70 0.00 -7.13; Ru 4.38 2.77 7.55; Ni 1.40 0.00 -9.14; Ni -1.47 0.00 -9.18; Ru -4.82 -2.73 7.53; Al -0.03 2.02 -9.15; Al -0.03 -2.03 -9.15; Al 2.84 2.03 -9.16; Al 2.84 -2.03 -9.16; Al -2.90 2.02 -9.16; Al -2.90 -2.02 -9.16; Ni 0.22 -0.01 9.96; Al 5.69 4.05 -7.14; Al -1.29 2.00 9.76; Al -1.29 -2.01 9.76; Ni -1.46 -4.05 -9.13; Ni 4.28 0.00 -9.14; Ni 1.42 4.05 -9.16; Al 1.53 2.17 9.76; Al 1.53 -2.18 9.76; Ni -4.32 0.00 -9.16; Ni -2.62 -0.01 9.81; Ni 2.76 -0.01 9.79; Ru 4.38 5.32 7.55; Ru -4.82 -5.38 7.53; Ni 0.02 4.04 9.81; Al -4.12 1.88 9.76; Al -4.12 -1.89 9.76; Ni 4.26 4.05 -9.14; Al 4.44 1.79 9.77; Al 4.44 -1.80 9.77; Ni -4.34 -4.05 -9.14; Al 5.70 2.02 -9.16; Al 5.70 -2.03 -9.16; Ni 3.19 4.04 9.83; Ni -2.75 -4.05 9.98; Al -0.01 0.00 -11.16; Ni -5.81 0.00 9.82; Ni 1.41 2.04 -11.18; Ni 1.41 -2.05 -11.18; Ni -1.46 2.00 -11.19; Ni -1.46 -2.01 -11.19; Al 2.85 0.00 -11.11; Al -2.92 0.00 -11.22; Ni -5.34 -4.05 9.78; Al -0.02 -4.05 -11.14; Ni 4.28 2.01 -11.21; Ni 4.27 -2.02 -11.21; Al -2.90 -4.05 -11.12; Ni -4.32 2.03 -11.22; Ni -4.33 -2.04 -11.22; Al 2.86 4.05 -11.20; Al 5.70 0.00 -11.20; Al 5.70 4.05 -11.12"}, "run_times": ["relaxations with the learned potential PET-MAD, which propose the guest's sites, 4 runs (128 to 172 atoms): 238 to 323 s each on 16 vCPUs (AMD EPYC, Intel Xeon).", "r²SCAN relaxation, 11 runs (128 to 173 atoms): 86 to 797 s each on 8 vCPUs (AMD EPYC, AMD EPYC 9755, Intel Xeon).", "r²SCAN single point, with a search for lower electronic states, in the DFT code, 3 runs (128 to 172 atoms): 30 to 83 s each on one H200.", "r²SCAN single point, with a search for lower electronic states, in the DFT code, 2 runs (129 to 173 atoms): 35 to 92 s each on one H100.", "PBEsol stresses of the perfect crystal, for its lattice, in the DFT code (2 atoms): 5 s on 16 vCPUs (AMD EPYC).", "PBEsol single point, with a search for lower electronic states, in the DFT code, 2 runs (128 to 129 atoms): 18 to 21 s each on one H200.", "RPBE stresses of the perfect crystal, for its lattice, in the DFT code (2 atoms): 7 s on 16 vCPUs (AMD EPYC).", "RPBE single point, with a search for lower electronic states, in the DFT code, 5 runs (129 to 173 atoms): 31 to 49 s each on one H100.", "RPBE single point, with a search for lower electronic states, in the DFT code (128 atoms): 18 s on one H200.", "r²SCAN single point, with a search for lower electronic states, in the DFT code, 7 runs (172 to 173 atoms): 939 to 3,110 s each on 16 vCPUs (AMD EPYC, AMD EPYC 9755, Intel Xeon).", "PBEsol single point, with a search for lower electronic states, in the DFT code, 2 runs (172 to 173 atoms): 558 to 893 s each on 16 vCPUs (Intel Xeon).", "RPBE single point, with a search for lower electronic states, in the DFT code, 2 runs (172 to 173 atoms): 624 to 1,079 s each on 16 vCPUs (AMD EPYC, AMD EPYC 9755).", "r²SCAN relaxation (172 atoms): 15 s on one H200.", "r²SCAN relaxation, 3 runs (173 atoms): 281 to 425 s each on 16 vCPUs (AMD EPYC, Intel Xeon).", "r²SCAN relaxation, 2 runs (172 to 173 atoms): 13 to 25 s each on one H100.", "r²SCAN single point, with a search for lower electronic states, in the DFT code, in which at least one calculation stopped for want of memory, 2 runs: 163 to 271 s each on 16 vCPUs (AMD EPYC, Intel Xeon).", "r²SCAN single point, with a search for lower electronic states, in the DFT code, 2 runs (173 atoms): 1,128 to 2,791 s each on 32 vCPUs (AMD EPYC, Intel Xeon).", "PBEsol single point, with a search for lower electronic states, in the DFT code, 4 runs (172 to 173 atoms): 35 to 40 s each on one H100."]}